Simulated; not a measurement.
{"material": "amorphous SiO₂/largely crystalline HfO₂ with an oxide layer of La", "family": "dipole layers between amorphous silica and largely crystalline hafnia", "design": {"dopant": "La", "codopant": null, "share": 50}, "added_cations_1e14_per_cm2": {"La": 7.26}, "method": "Learned potentials made this structure. NEP89 quenched the two films, and PET-MAD relaxed them, and then, with every mass set to 25 u, melted the middle of the stack at 5000 K, held it at 3200 K for 4.5 ps, cooled it to 1400 K in 9 ps and then to 100 K, and relaxed it. r²SCAN at 500 eV (PAW, Γ point, dipole correction) then relaxed it for up to 12 steps, towards 0.12 eV/Å. Atoms tagged 0 stayed where the potentials put them, and those tagged 2 moved as one body. The undoped stacks' and crystalline oxides' values were calculated beforehand in the DFT code, with the same PAW files. A threshold shift is the vacuum step of a blank, which is the same stack with a layer of HfO₂, less this stack's.", "check_against_measurements": "This method missed its check: for six elements, differences between mean shifts were 0.32 V off, where 0.25 was allowed and predicting no change gives 0.44. That supports a large change's direction, and not its size. The other quantities are unchecked.", "limits": "There is no silicon channel, gate metal or fixed charge, and the layer was put at the interface by hand. The potentials have no explicit long-range electrostatics. PET-MAD's energies favour large dipoles more than r²SCAN's do, so it probably exaggerates differences between layers. The slab's free faces can set its gap. The melt's height is fixed by an assumed volume for each oxide, which the added thickness mostly repeats.", "note": "This is one small glass. Its step scatters from glass to glass by 0.6 to 1.2 V, depending on the layer, so only the mean of many is a prediction. A state's shares are as the DFT code divides it among the atoms, and another division would give other shares.", "zero_of_the_shifts": "The blank only adds HfO₂ to HfO₂, which should shift nothing, yet its vacuum step lies 0.26 ± 0.05 V from that of the stack with no layer, for an unknown cause. So the zero of these shifts is unsure by about that much, and those from the blank were mostly more negative than the measured ones.", "threshold_shift_of_all_cells_V": {"mean": -0.573, "standard_error": 0.06, "cells": 127, "mean_from_the_stack_with_no_layer": -0.309}, "r2SCAN": {"vacuum_step_hafnia_less_silica_eV": -1.687, "slab_gap_eV": 4.122, "highest_filled_state_shares": {"Si": 0.02, "O": 0.88, "Hf": 0.0, "La": 0.1}, "lowest_empty_state_shares": {"Si": 0.0, "O": 0.4, "Hf": 0.58, "La": 0.02}, "threshold_shift_V": -0.097, "largest_force_left_eV_per_angstrom": 0.094, "dopants": {"La": {"effective_coordination_number": 4.89, "oxygen_bond_angstrom": 2.403, "share_of_its_oxygens_on_Si": 0.62, "share_of_its_oxygens_on_Hf": 0.31}}, "Si_O_Si_bridges": 41, "oxygens_on_one_Si": 14, "O_O_bonds": 0}, "structure_from_the_learned_potentials": {"cell_angstrom": [10.5, 10.5, 30.0], "elements": "Si Si Si O O Si O Si O O O O O Si O Si O Si O O O Si O O Si O O O O O Si Si Si O Si Si O Si O O O O Si O Si O O O O O Si Si O O O Si Si O O O Si O O Si O O O O O O O O O O Hf O Hf Hf Hf O O Hf O O O O O O Hf Hf O Hf Hf O O Hf Hf O O Hf Hf Hf O O O Hf O Hf O Hf Hf O O O O O Hf O O Hf O O O O O O O O O O Hf O O O O O Hf O O Hf O O O Hf O O La La La La La La O O O O La O O O O O La O", "tags": "01111111100001010101110111110010001100111110011111000000000100001001011121112222112112211221212212122121211122121112112211112121121122212122222111111111111111111111", "positions_angstrom": [[6.223, 4.49, 6.769], [6.327, 4.422, 9.913], [8.702, 2.847, 11.376], [4.39, 3.704, 12.957], [5.215, 8.607, 14.958], [1.536, 5.816, 10.867], [0.936, 5.052, 9.539], [8.579, 5.563, 15.849], [0.566, 5.537, 12.092], [4.187, 0.811, 6.118], [7.568, 8.087, 6.22], [6.368, 3.982, 8.297], [7.666, 4.291, 6.021], [4.623, 7.911, 13.611], [9.73, 7.758, 7.701], [3.807, 2.523, 13.955], [4.166, 2.169, 8.312], [7.601, 0.479, 12.827], [9.373, 4.705, 7.955], [9.507, 2.985, 12.777], [8.052, 4.525, 17.024], [4.489, 0.048, 12.2], [4.89, 8.663, 6.573], [10.151, 7.84, 13.797], [9.262, 8.258, 12.534], [6.385, 6.005, 10.368], [8.197, 7.159, 11.972], [6.566, 8.838, 10.786], [3.679, 10.112, 8.412], [10.27, 10.38, 7.428], [6.931, 9.375, 9.248], [9.988, 9.17, 8.442], [6.169, 7.696, 7.029], [6.127, 0.39, 8.594], [6.696, 7.258, 11.382], [3.692, 3.861, 11.411], [9.416, 6.224, 5.671], [9.2, 7.764, 6.166], [9.812, 3.013, 10.194], [3.064, 5.324, 11.227], [3.633, 1.048, 13.209], [10.138, 8.691, 11.255], [1.162, 8.862, 10.679], [8.571, 9.499, 9.119], [10.389, 3.931, 8.968], [8.554, 7.098, 16.233], [8.111, 1.295, 11.512], [7.488, 3.763, 10.842], [1.874, 7.412, 10.771], [8.416, 9.595, 13.029], [9.216, 4.729, 6.325], [3.746, 9.859, 6.792], [6.428, 7.874, 8.652], [5.076, 3.48, 6.163], [2.205, 9.547, 6.251], [0.645, 10.102, 6.095], [0.906, 2.618, 6.426], [0.977, 9.071, 9.062], [0.717, 1.18, 5.623], [4.949, 3.751, 10.417], [3.995, 2.358, 6.692], [5.842, 6.102, 6.73], [2.51, 2.918, 6.3], [4.596, 0.791, 9.074], [4.474, 0.632, 10.691], [0.59, 2.769, 8.046], [10.373, 3.712, 5.749], [1.768, 10.134, 11.433], [10.183, 8.895, 5.4], [4.017, 9.05, 12.592], [5.996, 0.2, 12.796], [5.71, 7.108, 12.676], [9.717, 4.71, 22.778], [2.673, 3.712, 18.773], [8.017, 4.756, 19.029], [4.417, 5.519, 17.04], [0.968, 0.575, 23.071], [6.217, 8.484, 24.168], [2.713, 3.237, 24.17], [6.217, 9.958, 22.778], [4.451, 0.852, 20.881], [9.744, 2.221, 20.454], [6.216, 1.985, 22.585], [0.968, 0.855, 20.932], [0.889, 8.571, 20.721], [4.465, 1.94, 24.543], [0.967, 1.946, 24.543], [2.616, 1.042, 18.943], [6.226, 2.278, 20.413], [9.717, 3.239, 24.17], [2.718, 9.96, 22.784], [9.668, 7.46, 20.393], [6.214, 3.236, 24.169], [9.748, 6.042, 18.962], [0.967, 7.194, 24.543], [9.72, 8.488, 24.172], [4.448, 10.351, 19.055], [2.717, 1.988, 22.584], [7.976, 0.862, 20.88], [4.467, 0.574, 23.069], [4.464, 5.822, 23.063], [8.075, 10.158, 19.077], [6.22, 7.234, 22.581], [4.425, 6.322, 20.762], [7.963, 1.941, 24.541], [0.964, 10.046, 19.275], [6.357, 6.073, 18.949], [2.735, 2.352, 20.488], [7.968, 7.191, 24.536], [0.966, 5.827, 23.067], [6.346, 7.336, 20.46], [0.963, 4.388, 24.596], [9.759, 0.836, 18.969], [7.887, 10.081, 17.053], [0.996, 3.412, 20.775], [4.465, 4.382, 24.591], [0.938, 4.791, 19.283], [0.967, 6.049, 20.931], [9.723, 1.99, 22.586], [2.718, 8.486, 24.17], [6.264, 0.877, 18.89], [6.128, 3.606, 18.811], [9.896, 3.526, 18.818], [7.99, 3.364, 20.547], [7.965, 4.383, 24.592], [8.021, 6.081, 20.915], [9.719, 9.96, 22.783], [2.472, 6.277, 18.825], [0.356, 1.152, 15.067], [6.216, 4.707, 22.778], [2.555, 7.373, 20.489], [7.548, 5.094, 14.655], [4.468, 7.189, 24.536], [2.716, 7.237, 22.583], [9.728, 7.24, 22.584], [4.148, 10.373, 17.036], [7.966, 5.822, 23.065], [9.788, 8.833, 18.773], [2.714, 4.71, 22.781], [7.967, 0.572, 23.07], [4.469, 9.63, 24.595], [7.965, 9.632, 24.595], [0.969, 9.636, 24.6], [4.544, 4.878, 18.981], [2.918, 8.941, 19.265], [2.314, 2.907, 14.415], [1.196, 6.026, 14.169], [9.943, 8.887, 16.109], [6.091, 0.124, 15.75], [1.108, 1.539, 12.51], [5.397, 4.989, 15.067], [3.292, 7.778, 16.875], [2.545, 2.766, 11.328], [5.605, 8.769, 19.297], [4.456, 3.44, 20.645], [3.661, 6.751, 14.237], [9.246, 2.711, 15.163], [4.802, 2.429, 15.22], [7.957, 8.617, 20.467], [1.275, 9.996, 17.256], [1.381, 7.457, 16.01], [7.705, 1.248, 14.251], [2.223, 1.404, 16.572], [10.052, 4.926, 15.426]]}, "structure_after_r2SCAN": {"cell_angstrom": [10.5, 10.5, 30.0], "elements": "Si Si Si O O Si O Si O O O O O Si O Si O Si O O O Si O O Si O O O O O Si Si Si O Si Si O Si O O O O Si O Si O O O O O Si Si O O O Si Si O O O Si O O Si O O O O O O O O O O Hf O Hf Hf Hf O O Hf O O O O O O Hf Hf O Hf Hf O O Hf Hf O O Hf Hf Hf O O O Hf O Hf O Hf Hf O O O O O Hf O O Hf O O O O O O O O O O Hf O O O O O Hf O O Hf O O O Hf O O La La La La La La O O O O La O O O O O La O", "tags": "01111111100001010101110111110010001100111110011111000000000100001001011121112222112112211221212212122121211122121112112211112121121122212122222111111111111111111111", "positions_angstrom": [[6.223, 4.49, 6.769], [6.272, 4.47, 9.879], [8.607, 2.861, 11.315], [4.402, 3.748, 12.816], [5.069, 8.684, 14.847], [1.451, 5.837, 10.857], [0.933, 5.062, 9.506], [8.45, 5.709, 15.563], [0.451, 5.478, 12.033], [4.187, 0.811, 6.118], [7.568, 8.087, 6.22], [6.368, 3.982, 8.297], [7.666, 4.291, 6.021], [4.53, 7.964, 13.495], [9.73, 7.758, 7.701], [3.74, 2.638, 13.822], [4.166, 2.169, 8.312], [7.503, 0.518, 12.74], [9.373, 4.705, 7.955], [9.392, 3.011, 12.714], [7.709, 4.733, 16.698], [4.384, 0.097, 12.159], [4.89, 8.663, 6.573], [10.123, 7.886, 13.654], [9.192, 8.343, 12.444], [6.339, 6.042, 10.342], [8.168, 7.224, 11.872], [6.517, 8.892, 10.758], [3.679, 10.112, 8.412], [10.27, 10.38, 7.428], [6.927, 9.392, 9.226], [9.988, 9.17, 8.442], [6.169, 7.696, 7.029], [6.127, 0.39, 8.594], [6.652, 7.308, 11.328], [3.634, 3.932, 11.316], [9.416, 6.224, 5.671], [9.2, 7.764, 6.166], [9.756, 3.024, 10.168], [2.986, 5.395, 11.238], [3.564, 1.106, 13.194], [10.066, 8.877, 11.207], [1.12, 8.93, 10.686], [8.571, 9.499, 9.119], [10.389, 3.931, 8.968], [8.366, 7.244, 15.933], [8.029, 1.299, 11.415], [7.39, 3.775, 10.824], [1.735, 7.445, 10.85], [8.335, 9.65, 13.02], [9.216, 4.729, 6.325], [3.746, 9.859, 6.792], [6.428, 7.874, 8.652], [5.076, 3.48, 6.163], [2.205, 9.547, 6.251], [0.645, 10.102, 6.095], [0.906, 2.618, 6.426], [0.977, 9.071, 9.062], [0.717, 1.18, 5.623], [4.85, 3.855, 10.29], [3.995, 2.358, 6.692], [5.842, 6.102, 6.73], [2.51, 2.918, 6.3], [4.596, 0.791, 9.074], [4.431, 0.714, 10.677], [0.59, 2.769, 8.046], [10.373, 3.712, 5.749], [1.756, 10.199, 11.414], [10.183, 8.895, 5.4], [3.919, 9.086, 12.475], [5.904, 0.198, 12.75], [5.676, 7.17, 12.634], [9.488, 4.968, 22.445], [2.425, 3.879, 18.429], [7.774, 4.969, 18.716], [4.228, 5.653, 16.752], [0.739, 0.833, 22.738], [5.988, 8.741, 23.835], [2.484, 3.495, 23.837], [5.988, 10.215, 22.446], [4.242, 1.079, 20.568], [9.515, 2.45, 20.119], [5.987, 2.243, 22.252], [0.748, 1.096, 20.615], [0.66, 8.775, 20.409], [4.236, 2.198, 24.21], [0.737, 2.203, 24.21], [2.408, 1.228, 18.66], [5.998, 2.479, 20.072], [9.487, 3.497, 23.837], [2.489, 10.218, 22.451], [9.439, 7.668, 20.057], [5.984, 3.494, 23.837], [9.507, 6.248, 18.627], [0.737, 7.451, 24.211], [9.49, 8.746, 23.839], [4.23, 10.545, 18.764], [2.488, 2.245, 22.252], [7.76, 1.092, 20.551], [4.237, 0.831, 22.737], [4.235, 6.08, 22.73], [7.888, 10.372, 18.76], [5.99, 7.492, 22.248], [4.201, 6.538, 20.468], [7.733, 2.198, 24.208], [0.759, 10.245, 18.977], [6.117, 6.258, 18.643], [2.493, 2.576, 20.158], [7.738, 7.448, 24.204], [0.736, 6.085, 22.734], [6.11, 7.544, 20.126], [0.733, 4.645, 24.264], [9.563, 1.055, 18.653], [7.763, 10.305, 16.756], [0.753, 3.65, 20.43], [4.236, 4.64, 24.258], [0.704, 5.0, 18.925], [0.722, 6.265, 20.59], [9.493, 2.248, 22.253], [2.488, 8.744, 23.837], [6.049, 1.05, 18.559], [5.895, 3.779, 18.484], [9.646, 3.731, 18.465], [7.757, 3.584, 20.222], [7.736, 4.641, 24.259], [7.794, 6.305, 20.587], [9.49, 10.218, 22.45], [2.302, 6.441, 18.536], [0.257, 1.322, 14.815], [5.986, 4.965, 22.445], [2.325, 7.568, 20.173], [7.554, 5.19, 14.29], [4.239, 7.446, 24.204], [2.486, 7.495, 22.25], [9.498, 7.497, 22.251], [3.923, 10.535, 16.765], [7.736, 6.08, 22.732], [9.58, 9.04, 18.471], [2.484, 4.968, 22.448], [7.737, 0.83, 22.737], [4.239, 9.888, 24.262], [7.736, 9.89, 24.263], [0.74, 9.894, 24.267], [4.305, 5.071, 18.681], [2.712, 9.15, 19.015], [2.252, 3.1, 14.217], [1.148, 6.042, 14.076], [9.809, 9.022, 15.838], [5.905, 0.27, 15.548], [0.995, 1.651, 12.392], [5.411, 5.088, 14.883], [3.18, 7.945, 16.605], [2.508, 2.823, 11.234], [5.348, 8.93, 18.939], [4.218, 3.653, 20.321], [3.556, 6.807, 14.091], [9.075, 2.815, 15.061], [4.692, 2.566, 15.122], [7.718, 8.824, 20.118], [1.093, 10.158, 16.987], [1.236, 7.565, 15.838], [7.568, 1.373, 14.11], [2.085, 1.584, 16.301], [9.949, 5.029, 15.387]]}, "run_times": ["melt and quench of 2 cells with the learned potential PET-MAD, 64 runs (164 atoms): 2,375 to 5,383 s each on 4 vCPUs (AMD EPYC, Intel Xeon).", "r²SCAN relaxation, 128 runs (164 atoms): 133 to 978 s each on 16 vCPUs (AMD EPYC, Intel Xeon).", "HSE06 single point, 4 runs (164 atoms): 462 to 799 s each on 16 vCPUs (AMD EPYC, Intel Xeon)."]}